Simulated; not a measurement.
{"formula": "C2H7Cl2MnNO2", "space_group": "C2/c", "property": "magnetic ground state among collinear orders", "method": {"name": "r²SCAN+U+rVV10 (U = 1.7 eV on Mn)", "program": "dft", "known_error": "On oxides and halides with a U in our tests, it told rightly whether a magnet has a net moment or is an antiferromagnet in 158 of 184, missed measured ordered moments by 0.3 μB on average, and gave an order to 10 of 11 that really have none. Its competing phases and elements may have used one too. Put on one zero, their energies agreed within 0.13 meV per atom in nine of ten, but about one magnetic run in fifty ended in another state."}, "notes": ["The moments are spins alone, and a site's is that within a sphere whose radius is about 0.4 of its atom's shortest bond.", "In our tests on oxides of divalent Mn or Ni, the gap in r²SCAN with a U was mostly too narrow, by up to 1.8 eV."], "caution": "Some of these results are doubtful; see the notes after them.", "structure": {"cell": {"a": 15.122, "b": 6.952, "c": 13.265, "beta": 107.24}, "sites": [["N", "8f", 0.0947, 0.1059, 0.4064], ["H", "8f", -0.0086, 0.2685, 0.8551], ["H", "8f", -0.0007, 0.4792, 0.3757], ["H", "8f", 0.024, 0.1032, 0.3914], ["H", "8f", 0.0663, 0.3624, 0.9735], ["H", "8f", 0.1165, -0.0171, 0.3758], ["H", "8f", 0.1141, 0.2288, 0.3737], ["H", "8f", 0.1255, 0.1091, 0.4862], ["Mn", "8f", 0.2473, 0.3561, 0.2471], ["C", "8f", 0.0384, 0.3868, 0.8886], ["C", "8f", 0.118, 0.3923, 0.8427], ["O", "8f", 0.1468, 0.4464, 0.3216], ["O", "8f", 0.1528, 0.2329, 0.8282], ["Cl", "8f", 0.1302, 0.1015, 0.1456], ["Cl", "8f", 0.1959, 0.3887, 0.6077]], "relaxed_in": "r²SCAN+U+rVV10 (U = 1.7 eV on Mn)", "starting_structure": "a measured one from the Crystallography Open Database"}, "values": {"magnetic_order": "antiferromagnetic", "kind_of_order_is_decided_in_this_method": true, "net_moment_μB_per_formula_unit": 0.0, "site_moments_μB": {"Mn": [4.21, -4.21]}, "list_of_orders": [{"order": "the ground state's order (spins opposed in all of the Mn–Mn pairs at 3.48 Å, all at 6.74 Å and all at 7.50 Å)", "energy_meV_per_magnetic_atom": -6.8}, {"order": "spins opposed in all of the Mn–Mn pairs at 3.48 Å, none at 6.74 Å and all at 7.50 Å", "energy_meV_per_magnetic_atom": -6.8}, {"order": "spins opposed in all of the Mn–Mn pairs at 3.48 Å, all at 6.74 Å and none at 7.50 Å", "energy_meV_per_magnetic_atom": -6.8}, {"order": "spins opposed in all of the Mn–Mn pairs at 3.48 Å, none at 6.74 Å and none at 7.50 Å", "energy_meV_per_magnetic_atom": -6.8}, {"order": "parallel spins", "energy_meV_per_magnetic_atom": 0}]}, "ground_state": {"method": "r²SCAN+U+rVV10", "program": "dft", "energy_above_hull_meV_per_atom": 44}, "notes_on_the_results": {"notes": ["By their coarse meshes of k-points, the list's energies can be several meV off.", "Spins are opposed in all of the Mn–Mn pairs at 3.48 Å. The spins form (110) layers 1.3 to 1.8 Å apart, two up and two down.", "This is the lowest state found from 15 collinear starts. The list's distances and energies, per Mn, are from rougher runs with fewer k-points, on the structure relaxed from parallel spins. With the two compared states relaxed and with the full k-points, this state lies 7.0 meV per Mn below parallel spins. The list leaves out further states, from −3.6 up."]}}